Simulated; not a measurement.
{"formula": "Pr2O2(CN2)", "space_group": "P-3m1", "property": "electric field gradients and quadrupole couplings", "method": {"name": "r²SCAN", "program": "our DFT code", "known_error": "In our tests on 74 crystals, 83 quadrupole couplings of various elements lay typically 10% from the measured ones, and within 25% four times in five, though small ones can be far off."}, "notes": ["The gradients are for atoms at rest. Vzz is the tensor's principal value of largest size. A coupling is the size of eQVzz/h, for the isotope's tabulated quadrupole moment Q (Stone, IAEA, INDC(NDS)-0833, 2021).", "Any hyperfine field from the 4f moments of Pr is left out.", "The remaining notes are on the crystal's structure and ground state.", "Pr is calculated as trivalent, with its 4f electrons held in the core, so their moment and levels are left out. Its PAW file is pslibrary's, regenerated with an added f projector that was set by agreement with VASP.", "Pr's filled 4f level can really lie above the anions' bands, and narrow the gap greatly.", "The gap in r²SCAN is usually too narrow, unless a real 4f level lies inside it."], "values": {"sites": {"Pr": {"Vzz_1e21_V_per_m2": null}, "C": {"Vzz_1e21_V_per_m2": -4.13, "asymmetry": 0.0}, "O": {"Vzz_1e21_V_per_m2": -0.45, "asymmetry": 0.0, "isotope": "17O", "quadrupole_coupling_size_MHz": 0.281, "highest_NQR_line_MHz": 0.084}, "N": {"Vzz_1e21_V_per_m2": 1.36, "asymmetry": 0.0, "Vzz_axis": "along c (towards a neighbouring C)", "isotope": "14N", "quadrupole_coupling_size_MHz": 0.671, "highest_NQR_line_MHz": 0.503}}}, "structure": {"cell": {"a": 3.949, "c": 8.386}, "sites": [["Pr", "2d", "1/3", "2/3", 0.3184], ["C", "1a", 0, 0, 0], ["O", "2d", "1/3", "2/3", 0.6037], ["N", "2c", 0, 0, 0.1465]], "relaxed_in": "r²SCAN", "starting_structure": "a calculated one from the Materials Project"}, "ground_state": {"method": "r²SCAN", "program": "our DFT code", "energy_above_hull_meV_per_atom": 0, "magnetic_order_without_4f_moments": "none"}, "notes_on_the_results": {"notes": ["In 10²¹ V/m², Vzz comes out as +8.67 (asymmetry 0.00) at Pr. That isn't given as a value, since the 4f electrons are frozen as a round shell, which leaves out their own gradient.", "By Löwdin's projections, N's p orbital along the axis of Vzz holds 1.34 electrons, and the two across it 1.41 each on average. These counts move charge from anions to cations, so they compare only between sites with like neighbours, and to about 0.03 electron. In our tests an imbalance of under 0.2 electron followed the gradient poorly."]}, "run_times": {"this_property": ["Our DFT code, r²SCAN single point with electric field gradients (7 atoms, 450 k-points): 7 s on 4 vCPUs (AMD EPYC).", "Our DFT code, r²SCAN single point (7 atoms, 450 k-points): 8 s on 4 vCPUs (AMD EPYC).", "Together these used 60 vCPU-seconds."]}}